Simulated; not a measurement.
{"material": "Hf0.5Zr0.5O2 with Al on 6.25% of the cation sites and compensating vacancies on 1.56% of the O sites, stress-free", "wanted": "its permittivity, stiffness and piezoelectric constants", "series": ["Fluorite oxides with 2 Al on cation sites and 1 anion vacancy, in a cell of 32 formula units, stress-free: the host changes", "Hf0.5Zr0.5O2 with 2 X on cation sites and 1 anion vacancy, in a cell of 32 formula units, stress-free: the element X changes", "Hf0.5Zr0.5O2 with 2n Al on cation sites and n anion vacancies, in a cell of 32 formula units, stress-free: the number n changes"], "method": "Plane-wave PAW DFT in our DFT code, at 0 K, in a neutral periodic cell of 32 formula units, Hf15Zr15Al2O63, with a smooth cutoff centred at 570 eV (510 in HSE06). Structures were searched with the learned potential PET-MAD, and relaxed on the forces of r²SCAN+rVV10. The cations are in one fixed quasi-random arrangement. Vacancies and guest anions are on the lowest sites that a search of each stress-free phase found. The search for the tetragonal phase leans against forms in which Hf and Zr lose their eighth bond, so such a form can lie lower. The cell's edges are relaxed and its angles held, but for the monoclinic one. Values in r²SCAN, PBEsol, LDA and HSE06 are each relaxed again in that functional, on its own lattice. Gaps are between the last filled and the first empty level on four k-points that include Γ, after a search for lower electronic states. Optical permittivities and Born charges are by perturbation theory, on k-points that our DFT code refines. The ions' harmonic response, the stiffness and the Berry phases are by finite differences on the k-point (¼, ¼, ¼), and in HSE06 on those four points.", "definitions": "Permittivities are relative and at fixed strain, stiffnesses are at fixed field, and piezoelectric constants are the proper ones. All are those of one domain, with no part from moving walls, hopping defects or a change of phase. Axes 1, 2 and 3 are x, y and z, which lie along or near each cell's a, b and c. In the polar phase a is the long axis, and c points along the polarisation as counted from the fluorite structure. The tetragonal phase has a cell like the fluorite's, and its fourfold axis is that of its largest shift, which is usually a. d33f is along c, with the plane across it clamped. A mean is a third of the trace. The effective polar frequency is that at which one vibration with all the Born charges' strength would give the ions' part of the permittivity. The shifts are means along axis 3, for a field or a strain along it, and linearity is tested only there. Coordinations are Hoppe's effective ones.", "known_errors": ["Mean errors of r²SCAN+rVV10 against measurements at room temperature, with marks that were set beforehand: monoclinic and polar fluorites' static permittivity, 17% on 4 values (mark 25%); bulk yttria-stabilised zirconia's static permittivity, 21% on 4 values (mark 20%) and 44% on 1 change with doping, which misses; doped tetragonal and cubic films' static permittivity, 41% on 6 values (mark 25%), which misses; yttria-stabilised zirconia's optical permittivity, 9% on 1 value (mark 10%).", "For HfO2 and its alloys alone, the sizes were off by these amounts: static permittivity −31 to +145% (8 values).", "For ZrO2 and its alloys alone, the sizes were off by these amounts: static permittivity −11 to +27% (6 values); optical permittivity +9% (1 value).", "Laboratories differ by up to about half on these permittivities. Stiffnesses, piezoelectric constants, strained films and uncompensated vacancies weren't checked against measurements.", "Against denser k-meshes, in one or two doped cells, the semilocal permittivities, stiffnesses and e33 moved by 0.2% at most, and the shears' e by under 2%, but the one k-point splits tetragonal HfO2's two equal principal values by up to 6%.", "In 16 polar cells VASP, along our DFT code's patterns of shifts, differed on average by 2.9% in the ions' part of ε33, 3.7% in e33 and 0.6% in C33.", "In 3 doped hafnias, the standard deviation between two or three quasi-random arrangements was 0 to 2% in the monoclinic phase's mean static permittivity, 1 to 5% in the polar one's, 18 to 39% in the tetragonal one's and 7 to 43% in e33.", "In 5 doped zirconias, the standard deviation between two or three quasi-random arrangements was 0 to 1% in the monoclinic phase's mean static permittivity, 1 to 10% in the polar one's, 2 to 7% in the tetragonal one's and 3 to 32% in e33."], "doubts": ["Some of these results are doubtful; see the notes after them."], "phases": {"polar orthorhombic (Pca2₁)": {"mean_static_permittivity": {"r²SCAN+rVV10": 25.3, "r²SCAN": 25.8, "PBEsol": 26.8, "LDA": 25.5, "HSE06": 24.8}, "static_permittivity_11_22_33": {"r²SCAN+rVV10": [20.1, 25.6, 30.2], "r²SCAN": [20.4, 26.8, 30.2], "PBEsol": [21.6, 27.2, 31.7], "LDA": [20.7, 25.5, 30.2], "HSE06": [19.8, 25.6, 28.9]}, "mean_optical_permittivity": {"r²SCAN+rVV10": 4.79, "r²SCAN": 4.76, "PBEsol": 5.21, "LDA": 5.22, "HSE06": 4.46}, "e33_C_per_m2": {"r²SCAN+rVV10": -1.37, "r²SCAN": -1.15, "PBEsol": -1.39, "LDA": -1.49, "HSE06": -1.12}, "e31_C_per_m2": {"r²SCAN+rVV10": -1.73, "r²SCAN": -1.82, "PBEsol": -1.7, "LDA": -1.29, "HSE06": -1.8}, "e32_C_per_m2": {"r²SCAN+rVV10": -1.68, "r²SCAN": -1.57, "PBEsol": -1.68, "LDA": -1.56, "HSE06": -1.48}, "e15_C_per_m2": {"r²SCAN+rVV10": -0.28, "r²SCAN": -0.29, "PBEsol": -0.33, "LDA": -0.26, "HSE06": -0.29}, "e24_C_per_m2": {"r²SCAN+rVV10": 0.94, "r²SCAN": 0.96, "PBEsol": 0.98, "LDA": 0.96, "HSE06": 0.85}, "d33_pm_per_V": {"r²SCAN+rVV10": -1.9, "r²SCAN": -1.1, "PBEsol": -2.2, "LDA": -2.6, "HSE06": -1.1}, "d31_pm_per_V": {"r²SCAN+rVV10": -4.4, "r²SCAN": -4.9, "PBEsol": -4.9, "LDA": -2.6, "HSE06": -5.1}, "d32_pm_per_V": {"r²SCAN+rVV10": -2.5, "r²SCAN": -2.3, "PBEsol": -2.5, "LDA": -2.3, "HSE06": -2.0}, "d15_pm_per_V": {"r²SCAN+rVV10": -5.0, "r²SCAN": -5.1, "PBEsol": -7.0, "LDA": -4.7, "HSE06": -5.3}, "d24_pm_per_V": {"r²SCAN+rVV10": 13.4, "r²SCAN": 13.5, "PBEsol": 16.3, "LDA": 13.9, "HSE06": 11.4}, "d33f_pm_per_V": {"r²SCAN+rVV10": -3.8, "r²SCAN": -3.04, "PBEsol": -4.26, "LDA": -4.21, "HSE06": -2.89}, "C11_C22_C33_GPa": {"r²SCAN+rVV10": [329, 392, 398], "r²SCAN": [308, 389, 397], "PBEsol": [315, 374, 380], "LDA": [357, 398, 399], "HSE06": [301, 397, 404]}, "C23_C13_C12_GPa": {"r²SCAN+rVV10": [132, 99, 130], "r²SCAN": [132, 92, 121], "PBEsol": [128, 97, 126], "LDA": [138, 115, 147], "HSE06": [132, 86, 118]}, "C44_C55_C66_GPa": {"r²SCAN+rVV10": [72, 59, 102], "r²SCAN": [72, 56, 96], "PBEsol": [64, 53, 96], "LDA": [70, 63, 109], "HSE06": [75, 54, 96]}, "Hill_bulk_and_shear_moduli_GPa": {"r²SCAN+rVV10": [201, 92], "r²SCAN": [195, 90], "PBEsol": [192, 84], "LDA": [215, 93], "HSE06": [194, 90]}, "gap_eV": {"r²SCAN+rVV10": 4.05, "r²SCAN": 4.07, "PBEsol": 3.6, "LDA": 3.61, "HSE06": 5.22}, "lattice_constants_A": {"r²SCAN+rVV10": [5.24, 5.019, 5.052], "r²SCAN": [5.261, 5.03, 5.065], "PBEsol": [5.23, 5.014, 5.045], "LDA": [5.179, 4.977, 5.004], "HSE06": [5.252, 5.024, 5.059]}, "what_explains_them_in_r²SCAN+rVV10": {"volume_per_cation_site_A3": 33.21, "density_g_per_cm3": 7.98, "by_element": {"Al": {"coordination": 5.0, "bond_A": 1.899, "bader_charge_e": 2.59, "mean_born_charge_e": 3.36, "shift_against_O_pm_per_MV_per_cm": 1.14, "shift_against_O_pm_per_percent_of_strain": -1.73}, "Hf": {"coordination": 6.6, "bond_A": 2.126, "bader_charge_e": 2.73, "mean_born_charge_e": 5.2, "shift_against_O_pm_per_MV_per_cm": 1.09, "shift_against_O_pm_per_percent_of_strain": -0.89}, "Zr": {"coordination": 6.5, "bond_A": 2.135, "bader_charge_e": 2.69, "mean_born_charge_e": 5.28, "shift_against_O_pm_per_MV_per_cm": 1.07, "shift_against_O_pm_per_percent_of_strain": -1.02}, "O": {"coordination": 3.3, "bond_A": 2.113, "bader_charge_e": -1.37, "mean_born_charge_e": -2.6}}, "largest_shear_stress_that_the_held_shape_leaves_GPa": 0.7, "anions'_mean_polar_shift_A": 0.235, "vacancies'_and_guest_anions'_sites": [{"what": "anion vacancy", "bonded_sites": ["Al", "Zr", "Zr"], "nearest_dopant_A": 2.1}], "effective_polar_frequency_per_cm": 287, "ions'_part_of_the_permittivity_33": {"linear": 25.4, "between fields of ±1 MV/cm": 25.5}, "with_the_ions_clamped": {"e33_C_per_m2": 0.56, "C33_GPa": 448}, "ions'_part_of_e33_C_per_m2": {"linear": -1.93, "between strains of ±0.5%": -1.94}}}, "tetragonal (P4₂/nmc)": {"mean_static_permittivity": {"r²SCAN+rVV10": 46.6, "r²SCAN": 44.7, "PBEsol": 50.3, "LDA": 41.6, "HSE06": 31.3}, "static_permittivity's_principal_values": {"r²SCAN+rVV10": [18.7, 50.1, 70.9], "r²SCAN": [18.7, 32.5, 82.8], "PBEsol": [20.2, 51.2, 79.5], "LDA": [20.2, 45.3, 59.2], "HSE06": [18.7, 26.6, 48.5]}, "mean_optical_permittivity": {"r²SCAN+rVV10": 4.8, "r²SCAN": 4.75, "PBEsol": 5.23, "LDA": 5.27, "HSE06": 4.43}, "gap_eV": {"r²SCAN+rVV10": 4.6, "r²SCAN": 4.54, "PBEsol": 4.09, "LDA": 4.07, "HSE06": 5.61}, "lattice_constants_A": {"r²SCAN+rVV10": [5.183, 5.049, 5.052], "r²SCAN": [5.207, 5.06, 5.065], "PBEsol": [5.17, 5.044, 5.047], "LDA": [5.094, 5.002, 5.003], "HSE06": [5.218, 5.068, 5.068]}, "share_of_Hf_and_Zr_with_eight_bonds_of_those_that_vacancies_allow": {"r²SCAN+rVV10": 0.76, "r²SCAN": 0.61, "PBEsol": 0.8, "LDA": 1.0, "HSE06": 0.42}, "no_value": {"r²SCAN+rVV10": "It's unstable against some strain, so nothing that rests on its stiffness is given."}, "what_explains_them_in_r²SCAN+rVV10": {"volume_per_cation_site_A3": 33.06, "density_g_per_cm3": 8.018, "by_element": {"Al": {"coordination": 4.0, "bond_A": 1.82, "bader_charge_e": 2.59, "mean_born_charge_e": 3.22, "shift_against_O_pm_per_MV_per_cm": 1.81}, "Hf": {"coordination": 6.2, "bond_A": 2.115, "bader_charge_e": 2.73, "mean_born_charge_e": 5.2, "shift_against_O_pm_per_MV_per_cm": 3.54}, "Zr": {"coordination": 6.6, "bond_A": 2.149, "bader_charge_e": 2.7, "mean_born_charge_e": 5.34, "shift_against_O_pm_per_MV_per_cm": 3.8}, "O": {"coordination": 3.1, "bond_A": 2.105, "bader_charge_e": -1.37, "mean_born_charge_e": -2.61}}, "largest_shear_stress_that_the_held_shape_leaves_GPa": 0.9, "anions'_mean_tetragonal_shift_along_a_b_c_A": [0.29, 0.0, 0.04], "vacancies'_and_guest_anions'_sites": [{"what": "anion vacancy", "bonded_sites": ["Al", "Hf", "Hf", "Hf"], "nearest_dopant_A": 2.4}], "effective_polar_frequency_per_cm": 201, "ions'_part_of_the_permittivity_33": {"linear": 64.0, "between fields of ±1 MV/cm": 85.5}}}, "monoclinic (P2₁/c)": {"mean_static_permittivity": {"r²SCAN+rVV10": 18.0, "r²SCAN": 18.3, "PBEsol": 18.9, "LDA": 18.1, "HSE06": 17.7}, "static_permittivity's_principal_values": {"r²SCAN+rVV10": [15.1, 18.5, 20.3], "r²SCAN": [15.4, 18.8, 20.7], "PBEsol": [15.9, 19.4, 21.3], "LDA": [15.1, 18.6, 20.4], "HSE06": [15.2, 18.1, 19.8]}, "mean_optical_permittivity": {"r²SCAN+rVV10": 4.61, "r²SCAN": 4.58, "PBEsol": 5.0, "LDA": 5.02, "HSE06": 4.29}, "Hill_bulk_and_shear_moduli_GPa": {"r²SCAN+rVV10": [189, 90]}, "gap_eV": {"r²SCAN+rVV10": 4.24, "r²SCAN": 4.28, "PBEsol": 3.7, "LDA": 3.68, "HSE06": 5.45}, "lattice_constants_A": {"r²SCAN+rVV10": [5.288, 5.112, 5.158], "r²SCAN": [5.314, 5.131, 5.161], "PBEsol": [5.282, 5.109, 5.154], "LDA": [5.227, 5.064, 5.121], "HSE06": [5.309, 5.133, 5.149]}, "what_explains_them_in_r²SCAN+rVV10": {"angles_deg": [90.0, 90.0, 99.3], "volume_per_cation_site_A3": 34.4, "density_g_per_cm3": 7.704, "by_element": {"Al": {"coordination": 5.2, "bond_A": 1.923, "bader_charge_e": 2.59, "mean_born_charge_e": 3.33, "shift_against_O_pm_per_MV_per_cm": 0.57}, "Hf": {"coordination": 6.6, "bond_A": 2.122, "bader_charge_e": 2.72, "mean_born_charge_e": 5.11, "shift_against_O_pm_per_MV_per_cm": 0.52}, "Zr": {"coordination": 6.5, "bond_A": 2.129, "bader_charge_e": 2.68, "mean_born_charge_e": 5.21, "shift_against_O_pm_per_MV_per_cm": 0.54}, "O": {"coordination": 3.3, "bond_A": 2.112, "bader_charge_e": -1.37, "mean_born_charge_e": -2.56}}, "largest_shear_stress_that_the_held_shape_leaves_GPa": 0.8, "vacancies'_and_guest_anions'_sites": [{"what": "anion vacancy", "bonded_sites": ["Al", "Hf", "Zr"], "nearest_dopant_A": 2.1}], "effective_polar_frequency_per_cm": 349, "ions'_part_of_the_permittivity_33": {"linear": 13.9, "between fields of ±1 MV/cm": 13.9}}}}, "changes": {"from": "Hf0.5Zr0.5O2, stress-free", "the polar phase's mean static permittivity": {"r²SCAN+rVV10": 2.4, "r²SCAN": 2.2, "PBEsol": 2.6, "LDA": 2.8, "HSE06": 2.1, "methods_agree_on_the_sign": "yes"}, "the polar phase's e33, in C/m²": {"r²SCAN+rVV10": 0.15, "r²SCAN": 0.22, "PBEsol": 0.05, "LDA": 0.12, "HSE06": 0.23, "methods_agree_on_the_sign": "yes"}, "the polar phase's d33 with its plane clamped, in pm/V": {"r²SCAN+rVV10": 0.08, "r²SCAN": 0.44, "PBEsol": -0.44, "LDA": -0.05, "HSE06": 0.43, "methods_agree_on_the_sign": "no"}, "the tetragonal phase's mean static permittivity": {"r²SCAN+rVV10": -13.6, "r²SCAN": -32.6, "PBEsol": -13.1, "LDA": -4.6, "HSE06": -31.6, "methods_agree_on_the_sign": "yes"}, "the monoclinic phase's mean static permittivity": {"r²SCAN+rVV10": -0.5, "r²SCAN": -0.5, "PBEsol": -0.5, "LDA": -0.4, "HSE06": -0.4, "methods_agree_on_the_sign": "yes"}}, "r²SCAN+rVV10_structure_of_the_polar_phase": {"cell_A": [[10.48, 0.0, 0.0], [0.0, 10.038, 0.0], [0.0, 0.0, 10.103]], "fractional_positions": {"Al": "0.0009 0.9984 0.9924; 0.7819 0.5037 0.7300", "Hf": "0.9846 0.9932 0.4994; 0.0155 0.7685 0.2418; 0.9872 0.4959 0.4978; 0.0036 0.2538 0.7517; 0.7352 0.7574 0.5005; 0.7377 0.2668 0.5134; 0.5144 0.7489 0.7471; 0.5189 0.7528 0.2484; 0.4748 0.4882 0.0045; 0.4853 0.4919 0.5049; 0.5102 0.2583 0.7507; 0.2705 0.9909 0.2514; 0.2355 0.7580 0.0017; 0.2326 0.7596 0.5005; 0.2281 0.2518 0.0016", "Zr": "0.0126 0.7615 0.7545; 0.9787 0.4924 0.9951; 0.0173 0.2538 0.2506; 0.7650 0.9900 0.7553; 0.7578 0.9898 0.2537; 0.7340 0.7422 0.9822; 0.7676 0.4909 0.2553; 0.7285 0.2723 0.9864; 0.4922 0.9891 0.0017; 0.4863 0.9915 0.5040; 0.5223 0.2581 0.2583; 0.2640 0.9903 0.7558; 0.2582 0.4923 0.7505; 0.2639 0.4901 0.2545; 0.2348 0.2577 0.5043", "O": "0.8629 0.8530 0.8700; 0.8845 0.8599 0.6202; 0.8632 0.8537 0.3685; 0.9023 0.9126 0.1171; 0.9263 0.5940 0.8176; 0.8182 0.5929 0.5707; 0.9359 0.5942 0.3188; 0.8180 0.5922 0.0794; 0.8446 0.3753 0.8615; 0.8879 0.3660 0.6250; 0.8678 0.3567 0.3764; 0.8807 0.3418 0.1170; 0.9164 0.1051 0.8687; 0.8280 0.1042 0.5944; 0.9265 0.0940 0.3279; 0.6119 0.8824 0.8711; 0.6364 0.8947 0.6239; 0.6159 0.8926 0.3724; 0.6484 0.8770 0.1215; 0.6815 0.6389 0.8113; 0.5653 0.6633 0.5657; 0.6831 0.6564 0.3244; 0.5643 0.6525 0.0693; 0.5915 0.3744 0.8912; 0.6430 0.4019 0.6430; 0.6187 0.3936 0.3855; 0.6319 0.3933 0.1308; 0.6720 0.1503 0.8287; 0.5704 0.1632 0.5760; 0.6867 0.1575 0.3392; 0.6110 0.1325 0.0947; 0.3645 0.8536 0.8769; 0.3840 0.8539 0.6268; 0.3665 0.8541 0.3755; 0.3954 0.8569 0.1252; 0.4280 0.5881 0.8236; 0.3171 0.5912 0.5703; 0.4344 0.5871 0.3215; 0.3111 0.5889 0.0750; 0.3497 0.3564 0.8764; 0.3847 0.3583 0.6277; 0.3691 0.3545 0.3794; 0.3844 0.3485 0.1276; 0.4295 0.0927 0.8296; 0.3211 0.0918 0.5773; 0.4362 0.0899 0.3245; 0.3280 0.0929 0.0748; 0.1091 0.9013 0.8865; 0.1341 0.8951 0.6280; 0.1142 0.8961 0.3772; 0.1518 0.8826 0.1334; 0.1788 0.6612 0.8249; 0.0692 0.6599 0.5741; 0.1799 0.6607 0.3216; 0.0590 0.6639 0.0662; 0.1012 0.3864 0.8737; 0.1321 0.3921 0.6253; 0.1173 0.3928 0.3757; 0.1322 0.3898 0.1234; 0.1741 0.1566 0.8230; 0.0676 0.1558 0.5784; 0.1836 0.1561 0.3261; 0.0686 0.1410 0.0782"}}, "notes_on_the_results": {"doubts": ["In r²SCAN+rVV10, r²SCAN and HSE06 the tetragonal cell has distorted with the cell's own period, and only 42 to 76% of the Hf and Zr that could have eight bonds keep them. That can halve its permittivity. The other methods are in a less distorted form.", "In r²SCAN+rVV10 the tetragonal cell would deform if it were wholly free, so its permittivity is only that of a held cell. The other methods weren't tested for that.", "The tetragonal phase's ions don't respond linearly to fields of ±1 MV/cm in r²SCAN+rVV10, so its linear values may hold only for much smaller ones.", "The methods disagree widely on the tetragonal phase's mean static permittivity: from 31.3 to 50.3.", "The tetragonal phase's atoms moved further after its cell was relaxed, which leaves a stress of 0.9 GPa in r²SCAN."]}, "run_times": ["one phase's search with PET-MAD, and its r²SCAN+rVV10 relaxations in our DFT code, 3 runs (95 atoms): 912 to 1,065 s each on 4 vCPUs (AMD EPYC).", "one phase's search with PET-MAD, and its r²SCAN+rVV10 relaxations in our DFT code, 3 runs (95 atoms): 923 to 1,369 s each on 8 vCPUs (AMD EPYC).", "r²SCAN+rVV10 relaxations and responses to fields and strains, for 3 phases, in our DFT code (95 atoms): 4,464 s on 8 vCPUs (AMD EPYC).", "the phases relaxed again in r²SCAN, in our DFT code, with steps from PET-MAD (95 atoms): 288 s on 4 vCPUs (AMD EPYC).", "r²SCAN relaxations and responses to fields and strains, for 3 phases, in our DFT code (95 atoms): 2,375 s on 8 vCPUs (AMD EPYC).", "the phases relaxed again in PBEsol, in our DFT code, with steps from PET-MAD (95 atoms): 123 s on 4 vCPUs (AMD EPYC).", "PBEsol relaxations and responses to fields and strains, for 3 phases, in our DFT code (95 atoms): 2,251 s on 8 vCPUs (AMD EPYC).", "the phases relaxed again in LDA, in our DFT code, with steps from PET-MAD (95 atoms): 211 s on 4 vCPUs (AMD EPYC).", "LDA relaxations and responses to fields and strains, for 3 phases, in our DFT code (95 atoms): 1,484 s on 8 vCPUs (AMD EPYC).", "HSE06 relaxations and responses to fields and strains, for 3 phases, in our DFT code (95 atoms): 439 s on one H200."]}